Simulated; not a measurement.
{"title": "A matched pair for the selective deposition of Ru: Ru(tmm)(CO)₃, with OctSH as the inhibitor, on TiN(100) and on SiO₂", "precursor": "Ru(tmm)(CO)₃ [tricarbonyl(trimethylenemethane)ruthenium]", "inhibitor": "OctSH [1-octanethiol]", "co-reactant": "H₂ [hydrogen]", "series": ["Selective deposition: each precursor, after OctSH [1-octanethiol], on two surfaces. The first is bare TiN(100), and the second is amorphous SiO₂ with 4.1 OH per nm²", "Selective deposition: Ru(tmm)(CO)₃ [tricarbonyl(trimethylenemethane)ruthenium], after each inhibitor, on two surfaces. The first is bare TiN(100), and the second is amorphous SiO₂ with 4.1 OH per nm²"], "method": "Plane-wave PAW DFT, on periodic slabs. Learned potentials quenched any glass and proposed the poses and paths, and r²SCAN+rVV10 refined the lowest, so it gives the structures, bond lengths and charges. The other functionals' energies are single points on those structures, with hybrids only where the slab has a gap. A lower pose or path may exist, and only a few sorts of first reaction were searched. On a layer those were up to three sorts at what is left of the surface, and one attack on the inhibitor.", "known_errors": "Such calculations failed our test of whether they predict a measured selectivity. A kinetic rule, which we fixed beforehand, turned their energies into a call of growth on one surface, on the other, or with no selectivity. It was right for 22 of 50 published cases (44%), where always saying “no selectivity” is right for 25. Of the 25 selective cases it got 6 and had 3 backwards, and it called 9 of the other 25 selective. Where all the functionals agreed it was right for 19 of 38. On 24 further cases it got 11, as does that same guess. This tests the slabs, the energies and that rule together, and says nothing of any one energy's accuracy. The simpler comparisons of rates that are given here weren't tested themselves, and neither they nor the methods' agreement should be read as a forecast of whether or where a film grows. Each surface is one small, ideal patch, which is taken to stay as it is. A rate is that of the most reactive site that was found, however scarce, so a face with few such sites can seem as reactive as one with many. Steps, grain boundaries, dirt, later reactions, the precursor's decomposition in the gas and the growth of nuclei are left out, so a ratio of first steps' rates isn't a film's selectivity. This method's transition states missed our check against measurements: r²SCAN+rVV10 put 18 of 19, mostly of small molecules on silicon and metals, lower against the gas than experiments do, and was off by 0.38 eV on average (76% of their mean size, or 3.7 decades in a rate at 250 °C), and rev-vdW-DF2 by 0.30 eV (59%). A second check judged r²SCAN+rVV10's mean errors by pass marks that we fixed beforehand. Its measurements are mostly of small molecules, and its desorptions mostly of weakly bound ones, near 200 K. The 55 free-energy barriers to desorption from metals were 22% off, mostly too high, which passes, but is no better than guessing one value for all (rev-vdW-DF2 was 30% off, mostly too low, and misses). Without Au and Ag r²SCAN+rVV10's error is 32%, which would miss. The 31 on bare oxides and graphite were 18% off, which passes (rev-vdW-DF2 was 29% off, and misses). The 20 prefactors of desorption were 1.5 decades off, mostly too high, which only just passes, but is no better than guessing one value for all. The 16 free-energy barriers to a first reaction on metals were 26% off, mostly too low, which misses (rev-vdW-DF2 was 26% off, mostly too low, and misses). The 14 free-energy barriers to a layer's decomposition on metals were 51% off, mostly too high, which misses, and is no better than guessing one value for all (rev-vdW-DF2 was 50% off, and misses). The worst was four times too high, in a perfect layer that left its fragments no free site, and 3 more layers gave no value. The 10 chances that a precursor reacts at a collision were 4.2 decades off, too high in 8, which misses, and is no better than guessing one value for all (rev-vdW-DF2 was 4.0 decades off, too high in 8, and misses). About half of those references are our estimates from the dose that saturates a face, whereas the calculation is for its best site. The 12 chances that H₂ or CH₄ reacts at a collision with a metal were 1.6 decades off, too high in 12, which passes (rev-vdW-DF2 was 1.0 decades off, too high in 10, and passes). The 43 full layers' densities were 27% off, which misses. On metals the outcome was right for 42 of 43 molecules that react on heating, and 18 of 27 that leave whole, which misses. Another 5 of its slowest cases hadn't ended. No rate was checked for a precursor of Mo, Ru or Hf, on a native oxide, or for any precursor on a layer. The SiO₂ slab isn't in its lowest form. The values here count from the slab as it was prepared, unless they say otherwise.", "definitions": "Energies are electronic ones, in eV, with no zero-point term. A binding energy, a top and a reaction energy count from the surface and the molecule apart, and are negative where they lie lower. A reaction's top is its highest saddle, or what stands in for one, and its products may lie higher still. Its barrier is that top above the whole molecule's bound state, as it's given. No barrier was searched between that state and the gas or a path's start, so the desorption barrier is taken as the binding's size. A reaction's values are those of the site where its path was followed, and its product may lie lower at another. A table of the fastest reaction's rates takes each method's own fastest at each temperature. But on a layer each reaction's way in from the gas was followed too, and gives the top where it's the harder step. A layer's loss counts from the intact layer, with any co-reactant apart. It's that of one of the better-held molecules, so a weaker one may go sooner, and the last ones later. A method that has no value for it is given r²SCAN+rVV10's in the fates. Those and the uptakes are a freshly dosed layer's, before any co-reactant. A star marks what is bound to the surface, and ·H a molecule or ligand that has taken up a hydrogen.", "rates": {"about": "Rates are by transition-state theory, from each named method's energies on r²SCAN+rVV10's structures, with a value for each temperature. The spread is the range of the methods' logarithms. rev-vdW-DF2 and optB88-vdW are close kin, so their agreement shows little. Gases are ideal, with their translation, rigid rotation, symmetry number and spin. Calculated vibrations are r²SCAN+rVV10's harmonic ones, of the whole molecule and of the surface's light atoms that it engages. A small imaginary one counts as real, and any under 50 cm⁻¹ is raised to that. Estimated vibrations come from a rule of ours, which turns a gas's rigid motions into soft vibrations and is fitted to calculated ones, so their prefactors are only typical ones. On 919 calculated states, most of them outside that fit, it misses the free energy's thermal part by 12% on average (about 13-fold in a rate at 280 °C), and by far more with bulky ligands, so it's shifted to match a like calculated state where there is one. For a bulky precursor that is bonded or reacting on an insulator's layer, that shift instead comes from fits of ours to how tightly its structure is held, made on about 4,000 calculated states. With each face left out in turn, they miss those states' thermal part by 5% on average (about threefold in a rate at 250 °C). They're less sure in the most crowded states, and at a top that is no saddle. On a conductor's layer the same fits are used, and are less sure, since they were made on insulators. They're corrected there by half of their mean miss on the clean face, for that precursor or else for others. Every site is taken to cover 0.2 nm², to match the calculated one, to ignore its neighbours and to trap each molecule that strikes it while it's empty. Desorption follows from that by detailed balance. “At once” marks a constant over kT/h, about 10¹³ s⁻¹, where this theory fails and no spread is given. A reaction's rate is how fast an unreacted site is converted for good, if that were its only reaction. A product can fall back until its by-product leaves, or until a further step uses it up, which is assumed to take a second. Only the time that a site spends unreacted is counted, so a rate can exceed that step's. A layer's group that leaves as a molecule counts as lost only once it's in the gas. An H atom that splits off an arriving molecule on a metal is assumed not to return. The rate includes the wait for a molecule, so it can't exceed the collisions, and methods that all reach that limit may still differ on the barrier. Tunnelling, other conformers and a weakly bound molecule's free gliding are left out, so the spread isn't the whole error. These are single steps on an ideal face, and not rates of growth.", "celsius": [150, 250, 350], "pressures_Pa": {"precursor": 10, "inhibitor": 100, "co-reactant": 100}}, "surfaces": {"TiN(100)": {"is": "bare TiN(100)", "work_function_eV": {"r²SCAN+rVV10": 2.79}}, "SiO₂": {"is": "amorphous SiO₂ with 4.1 OH per nm²", "note": "This is one patch of 1.5 nm² of one glass, whose sites differ from each other and from other patches'. It has strained small rings, and hollows about 5 Å deep.", "its_form_here": "These are the values of another form of the surface, 0.02 eV below the prepared one in r²SCAN+rVV10, to which it relaxed once a molecule was taken off.", "slab's_band_edges_from_the_vacuum_eV": {"r²SCAN+rVV10": {"highest_filled": -7.92, "lowest_empty": -1.73}, "HSE06-D3(BJ)": {"highest_filled": -8.86, "lowest_empty": -1.55}}}}, "precursor_on_the_clean_surfaces": {"TiN(100)": {"cell": "1.16 nm², 104 atoms before the gas, 3×3 k-points and 540 eV", "whole_molecule": {"held_by": "2 bonds between its C and the face's Ti and 3 bonds between its O and the face's Ti", "shortest_distances_Å": {"its C to the face's Ti": 2.13, "its O to the face's Ti": 2.13}, "its_most_stretched_bond": "C–O, by 8%", "bader_charge_of_the_bound_molecule_e": -1.15, "binding_energy_eV": {"r²SCAN+rVV10": -1.53, "rev-vdW-DF2": -1.04, "optB88-vdW": -1.26, "spread": "0.49 eV (32%)"}, "vibrations": "calculated", "desorption": {"log10_prefactor_per_second_at_250_C": 19.3, "log10_rate_constant_per_second": {"r²SCAN+rVV10": [1.7, 5.1, 7.4], "rev-vdW-DF2": [7.6, 9.9, 11.4], "optB88-vdW": [5.0, 7.8, 9.6], "spread": [5.9, 4.8, 4.0]}}}, "fastest_reaction_by_r²SCAN+rVV10_at_250_C": {"equation": "Ru(tmm)(CO)₃ → Ru(tmm)(CO)₂* + CO*", "doubts": ["Some of these results are doubtful; see the notes after them."], "sort": "scission of its Ru–CO bond", "lengths_at_its_top_Å": {"Ru–C, parting": 2.74}, "bader_charge_of_the_gas's_atoms_at_its_end_e": -1.15, "reaction_energy_eV": {"r²SCAN+rVV10": -1.75, "rev-vdW-DF2": -1.32, "optB88-vdW": -1.57, "spread": "0.43 eV (25%)"}, "vibrations": "calculated", "log10_prefactor_per_second_at_250_C": 13.1, "notes_on_the_results": {"doubts": ["By r²SCAN+rVV10 at 250 °C its product mostly falls back, so its rate rests on the assumed further step, and would be higher if that is quicker, as when its parts move apart on the metal or one of them desorbs.", "Its reaction energy is that of a lower form of the product, to which no way was calculated."]}}, "other_reactions": [{"equation": "Ru(tmm)(CO)₃ → RuC₇H₆O₃*, with new covalent bonds", "r²SCAN+rVV10": {"reaction_energy_eV": -1.32}, "notes_on_the_results": {"doubts": ["At 250 °C its product mostly falls back."]}}, {"equation": "Ru(tmm)(CO)₃ → C₇H₅O₃Ru* + H*, by C–H scission, with the H going to the face's N", "r²SCAN+rVV10": {"reaction_energy_eV": 0.11}, "notes_on_the_results": {"doubts": ["At 250 °C its product mostly falls back."]}}]}, "SiO₂": {"cell": "1.45 nm², 101 atoms before the gas, 1×1 k-points and 540 eV", "whole_molecule": {"held_by": "1 hydrogen bond between its O and the face's H", "shortest_distances_Å": {"its O to the face's H": 2.04}, "bader_charge_of_the_bound_molecule_e": 0.04, "binding_energy_eV": {"r²SCAN+rVV10": -0.86, "rev-vdW-DF2": -0.73, "optB88-vdW": -1.06, "HSE06-D3(BJ)": -0.93, "ωB97M-V": -0.89, "spread": "0.33 eV (38%)"}, "vibrations": "calculated", "desorption": {"log10_prefactor_per_second_at_250_C": 17.6, "log10_rate_constant_per_second": {"r²SCAN+rVV10": [8.8, 10.5, 11.6], "rev-vdW-DF2": [10.3, 11.7, 12.7], "optB88-vdW": [6.3, 8.5, 9.9], "HSE06-D3(BJ)": [7.9, 9.8, 11.0], "ωB97M-V": [8.4, 10.2, 11.4], "spread": [4.0, 3.2, 2.8]}}}, "fastest_reaction_by_r²SCAN+rVV10_at_250_C": {"equation": "O–H* + Ru(tmm)(CO)₃ → O–Ru(CO)₃(tmm·H)*", "doubts": ["Some of these results are doubtful; see the notes after them."], "sort": "addition of the face's O–H to its tmm ligand and its Ru", "lengths_at_its_top_Å": {"O–H, parting": 1.51, "H–C, forming": 1.3, "Ru–O, forming": 3.41}, "bader_charge_of_the_gas's_atoms_at_its_end_e": 0.73, "reaction_energy_eV": {"r²SCAN+rVV10": -1.23, "rev-vdW-DF2": -1.05, "optB88-vdW": -1.39, "HSE06-D3(BJ)": -1.19, "ωB97M-V": -1.33, "spread": "0.34 eV (28%)"}, "vibrations": "calculated", "log10_prefactor_per_second_at_250_C": 12.0, "notes_on_the_results": {"doubts": ["By r²SCAN+rVV10 at 250 °C its product mostly falls back, so its rate rests on the assumed further step, and would be higher if that is quicker.", "Its reaction energy is that of a lower form of the product, to which no way was calculated."]}}, "other_reactions": [{"equation": "Ru(tmm)(CO)₃ → Ru(tmm)(CO)₂* + CO", "doubts": ["Some of these results are doubtful; see the notes after them."], "r²SCAN+rVV10": {"reaction_energy_with_the_by_product_in_the_gas_eV": 0.93}, "notes_on_the_results": {"doubts": ["Its saddle is very loose, or another motion's."]}}]}}, "inhibitor_on_the_clean_surfaces": {"TiN(100)": {"cell": "1.78 nm², 160 atoms before the gas, 3×3 k-points and 510 eV", "whole_molecule": {"held_by": "1 bond between its S and the face's Ti", "shortest_distances_Å": {"its S to the face's Ti": 2.69}, "bader_charge_of_the_bound_molecule_e": -0.07, "binding_energy_eV": {"r²SCAN+rVV10": -1.51, "rev-vdW-DF2": -1.31, "optB88-vdW": -1.56, "spread": "0.25 eV (17%)"}, "vibrations": "calculated", "desorption": {"log10_prefactor_per_second_at_250_C": 19.5, "log10_rate_constant_per_second": {"r²SCAN+rVV10": [2.2, 5.5, 7.8], "rev-vdW-DF2": [4.6, 7.5, 9.4], "optB88-vdW": [1.6, 5.1, 7.4], "spread": [3.0, 2.4, 2.0]}}}, "fastest_reaction_by_r²SCAN+rVV10_at_250_C": {"equation": "OctSH → C₈H₁₇S* + H*, by S–H scission, with the H going to the face's N", "doubts": ["Some of these results are doubtful; see the notes after them."], "sort": "scission of its S–H bond at the face's N", "lengths_at_its_top_Å": {"S–H, parting": 1.57, "H–N, forming": 1.45}, "bader_charge_of_the_gas's_atoms_at_its_end_e": -0.32, "vibrations": "calculated", "log10_prefactor_per_second_at_250_C": 12.7, "notes_on_the_results": {"doubts": ["By r²SCAN+rVV10 at 250 °C its H could return within a second, so its rate holds only if that H is carried off."]}}, "other_reactions": [{"equation": "OctSH → C₈H₁₇S* + H*, by S–H scission, on the face's metal atoms", "doubts": ["Some of these results are doubtful; see the notes after them."], "notes_on_the_results": {"doubts": ["On its path the molecule comes near its periodic image, so the values include that contact.", "Its reaction energy is that of a lower form of the product, to which no way was calculated."]}}]}, "SiO₂": {"cell": "2.90 nm², 202 atoms before the gas, 1×1 k-points and 540 eV", "whole_molecule": {"held_by": "2 hydrogen bonds between its S and the face's H", "shortest_distances_Å": {"its S to the face's H": 2.22}, "bader_charge_of_the_bound_molecule_e": 0.09, "binding_energy_eV": {"r²SCAN+rVV10": -1.04, "rev-vdW-DF2": -1.0, "optB88-vdW": -1.32, "HSE06-D3(BJ)": -1.18, "ωB97M-V": -1.04, "spread": "0.32 eV (31%)"}, "vibrations": "calculated", "desorption": {"log10_prefactor_per_second_at_250_C": 18.4, "log10_rate_constant_per_second": {"r²SCAN+rVV10": [7.4, 9.5, 10.9], "rev-vdW-DF2": [7.9, 9.9, 11.3], "optB88-vdW": [4.0, 6.8, 8.6], "HSE06-D3(BJ)": [5.6, 8.1, 9.7], "ωB97M-V": [7.3, 9.4, 10.9], "spread": [3.9, 3.1, 2.7]}}}, "fastest_reaction_by_r²SCAN+rVV10_at_250_C": {"equation": "OH* + OctSH → C₈H₁₇S* + H₂O", "sort": "condensation of its S–H with the face's O–H group", "lengths_at_its_top_Å": {"S–H, parting": 1.53, "Si–O, parting": 1.91, "H–O, forming": 1.39, "Si–S, forming": 2.27}, "reaction_energy_with_the_by_product_in_the_gas_eV": {"r²SCAN+rVV10": -0.05, "rev-vdW-DF2": -0.09, "optB88-vdW": -0.36, "HSE06-D3(BJ)": -0.28, "ωB97M-V": -0.13, "spread": "0.31 eV"}, "desorption_barrier_of_the_by_product_eV": {"r²SCAN+rVV10": 0.56, "rev-vdW-DF2": 0.54, "optB88-vdW": 0.57, "HSE06-D3(BJ)": 0.55, "ωB97M-V": 0.5, "spread": "0.07 eV (12%)"}, "vibrations": "calculated", "log10_prefactor_per_second_at_250_C": 11.1}, "other_reactions": [{"equation": "OctSH → C₈H₁₇S* + H*, by S–H scission, opening one of the face's Si–O bonds", "doubts": ["Some of these results are doubtful; see the notes after them."], "notes_on_the_results": {"doubts": ["At 250 °C its product mostly falls back.", "A path with a saddle 0.32 eV lower was passed over, for its poorer product or its other stages.", "Its reaction energy is that of a lower form of the product, to which no way was calculated."]}}]}}, "inhibitor_layers": {"TiN(100)": {"form": "a layer of C₈H₁₇S from OctSH, held by S–Ti bonds (OctSH → C₈H₁₇S* + ½ H₂)", "doubts": ["Some of these results are doubtful; see the notes after them."], "molecules_in_the_cell": 10, "molecules_per_nm2": 5.6, "height_Å": 12.3, "bonds_to_the_face": {"S–Ti": {"for_each_molecule": 2.0, "mean_Å": 2.61}}, "share_of_the_face_hidden_from_above": 1.0, "widest_opening_from_above_Å": 0.0, "widest_opening_with_one_missing_Å": 0.5, "energy_of_adding_the_first_eV": {"r²SCAN+rVV10": -1.99, "rev-vdW-DF2": -1.69, "optB88-vdW": -1.97, "spread": "0.30 eV (15%)"}, "loss_by_heat": {"equation": "2 C₈H₁₇S* → C₁₆H₃₄S* + S*", "doubts": ["Some of these results are doubtful; see the notes after them."], "reaction_energy_eV": {"r²SCAN+rVV10": 0.89, "rev-vdW-DF2": 0.84, "optB88-vdW": 0.77, "spread": "0.12 eV (13%)"}, "vibrations": "calculated and estimated", "log10_rate_of_crossing_its_top_per_molecule_per_second": {"r²SCAN+rVV10": [-9.8, -5.4, -2.3], "rev-vdW-DF2": [-8.1, -4.0, -1.2], "optB88-vdW": [-7.1, -3.2, -0.5], "spread": [2.7, 2.2, 1.8]}, "notes_on_the_results": {"doubts": ["By r²SCAN+rVV10 at 250 °C its product mostly falls back, so its rate of crossing is an upper limit on its decomposing by this path.", "A stretch of its way has no located saddle, and a higher one may lie there.", "Bonds other than its own changed too, and the energies include that.", "In 2 C₈H₁₇S* → C₁₆H₃₄S* + S* nothing was followed to the gas. Its products lie where the path ended, which may be far above their lowest places. So the molecule may decompose nearly as fast as it crosses that top."]}}, "loss_by_H₂": {"equation": "C₈H₁₇S* + H₂ → OctSH + H*", "doubts": ["Some of these results are doubtful; see the notes after them."], "note": "In r²SCAN+rVV10 its top is crossed far faster than this, and the rate is set by the escape of what leaves.", "reaction_energy_with_the_by_product_adsorbed_eV": {"r²SCAN+rVV10": 0.95, "rev-vdW-DF2": 1.01, "optB88-vdW": 0.99, "spread": "0.06 eV (6%)"}, "reaction_energy_with_the_by_product_in_the_gas_eV": {"r²SCAN+rVV10": 2.53, "rev-vdW-DF2": 2.3, "optB88-vdW": 2.72, "spread": "0.42 eV (17%)"}, "the_same_with_the_product_settled_to_a_lower_form_which_the_rates_do_not_use_eV": {"r²SCAN+rVV10": 2.25, "rev-vdW-DF2": 2.03, "optB88-vdW": 2.44, "spread": "0.41 eV (18%)"}, "vibrations": "calculated", "notes_on_the_results": {"doubts": ["A stretch of its way has no located saddle, and a higher one may lie there.", "This is of H₂'s binding. No bound state of the whole molecule was found."]}}, "notes_on_the_results": {"doubts": ["One more molecule wasn't tried, as the search stops at 20 molecules or 440 atoms, so the layer may not be full."]}}, "SiO₂": {"no_layer": "No layer was built, since by r²SCAN+rVV10 the whole molecule leaves within a second even at 100 °C, and no reaction that was found would leave a lasting product within an hour at 1 kPa and up to 400 °C."}}, "precursor_on_a_full_layer": {"TiN(100)": {"cell": "1.78 nm², with 420 atoms in the slab and its layer, 2×2 k-points and a cutoff of 540 eV", "not_searched": ["The clean face's reaction Ru(tmm)(CO)₃ → C₇H₅O₃Ru* + H*, by C–H scission, with the H going to the face's N wasn't searched here.", "The clean face's reaction Ru(tmm)(CO)₃ → RuC₇H₆O₃*, with new covalent bonds wasn't searched here."], "whole_molecule": {"held_by": "no bond or hydrogen bond, going by distances", "shortest_distances_Å": {"its O to an inhibitor's H": 2.58}, "height_of_its_Ru_above_the_undisturbed_layer's_highest_heavy_atom_Å": 3.8, "bader_charge_of_the_bound_molecule_e": -0.01, "binding_energy_eV": {"r²SCAN+rVV10": -0.31, "rev-vdW-DF2": -0.25, "optB88-vdW": -0.42, "spread": "0.17 eV (55%)"}, "vibrations": "estimated", "desorption": {"log10_rate_constant_per_second": {"r²SCAN+rVV10": ["at once", "at once", "at once"], "rev-vdW-DF2": ["at once", "at once", "at once"], "optB88-vdW": ["at once", "at once", "at once"]}}}}}, "precursor_on_a_layer_with_one_molecule_missing": {"TiN(100)": {"cell": "1.78 nm², with 394 atoms in the slab and its layer, 2×2 k-points and a cutoff of 540 eV", "not_searched": ["The clean face's reaction Ru(tmm)(CO)₃ → C₇H₅O₃Ru* + H*, by C–H scission, with the H going to the face's N wasn't searched here.", "The clean face's reaction Ru(tmm)(CO)₃ → RuC₇H₆O₃*, with new covalent bonds wasn't searched here."], "whole_molecule": {"held_by": "no bond or hydrogen bond, going by distances", "shortest_distances_Å": {"its H to an inhibitor's H": 2.18}, "height_of_its_Ru_above_the_undisturbed_layer's_highest_heavy_atom_Å": 1.7, "bader_charge_of_the_bound_molecule_e": -0.02, "binding_energy_eV": {"r²SCAN+rVV10": -0.46, "rev-vdW-DF2": -0.39, "optB88-vdW": -0.63, "spread": "0.24 eV (52%)"}, "vibrations": "estimated", "desorption": {"log10_rate_constant_per_second": {"r²SCAN+rVV10": ["at once", "at once", "at once"], "rev-vdW-DF2": ["at once", "at once", "at once"], "optB88-vdW": [11.4, 12.6, "at once"]}}}, "notes_on_the_results": {"doubts": ["The search met a form of the layer that lies 0.18 eV below the one that it was given, and its energies count from that."]}}}, "comparison": {"about": "These are calculated steps on ideal slabs, and no forecast of whether or where a film grows, even where the methods agree. A rule that we built on such steps called 22 of 50 published cases of selective deposition rightly (44%), where always saying “no selectivity” gets 25. What follows comes from the same states as the rates above. The precursor's uptake is how often an empty site gains it for at least a second. Where the bound molecule stays that long, every collision is assumed to count, less any that a calculated saddle before that state turns back. Otherwise it's the collisions times the chance of its likeliest reaction that leaves its central atom there. It has a range where a product can fall back or carry that atom off, or where the whole molecule, if it ignored its neighbours, would fill most sites but leaves within a second, as the further step that uses that state up takes a second or no time. Where r²SCAN+rVV10 has a by-product leave within that second, its calculated exit is the further step, and gives no range. By our own criterion the inhibitor stays where a lone molecule takes the layer's form within 100 s at 100 Pa, and then can't return to the gas within a second. A form that loses an H to a metal, or an acidic one to a bare metallic nitride's N or a metal's adsorbed O (whose hop to the metal is assumed), stays instead unless it's over 0.2 eV uphill in free energy, with that H adsorbed or gone as H₂ at 0.1 Pa, and always where we lack the H's energy. The layer is then taken to be complete, unless heat removes one of its molecules, or takes one over the top of a scission on a metal (other than a β hydrogen's), within a second, which may only thin it, and the precursor then has no rate. Nor has it where a form that wouldn't last crosses such a top, or loses one of two fragments other than H, sooner than it returns to the gas. Otherwise, where no form stays the surface is taken to be clean, though a few molecules may still break there, and where only another form does, whose layer wasn't calculated, the precursor has no rate. A layer is full by our own cut-off on what a further molecule gains, and a missing molecule's site is as it was before the inhibitor came. Further bonds, cross-links and reactions of a molecule's leftover ligands are left out, and only a few sorts of loss were searched. A form that has given off a by-product is assumed not to return, though on a hydroxylated oxide it might, by taking a neighbouring OH's proton.", "the_inhibitor's_fate": {"TiN(100)": {"r²SCAN+rVV10": ["stays", "stays", "stays"], "rev-vdW-DF2": ["stays", "stays", "stays"], "optB88-vdW": ["stays", "stays", "stays"]}, "SiO₂": {"r²SCAN+rVV10": ["reacts too slowly to stay", "reacts too slowly to stay", "reacts too slowly to stay"], "rev-vdW-DF2": ["reacts too slowly to stay", "reacts too slowly to stay", "reacts too slowly to stay"], "optB88-vdW": ["reacts too slowly to stay", "reacts too slowly to stay", "reacts too slowly to stay"], "HSE06-D3(BJ)": ["reacts too slowly to stay", "reacts too slowly to stay", "reacts too slowly to stay"], "ωB97M-V": ["reacts too slowly to stay", "reacts too slowly to stay", "reacts too slowly to stay"]}}, "log10_of_the_precursor's_uptake_on_TiN(100)_over_that_on_SiO₂": {"without the inhibitor": {"r²SCAN+rVV10": [7.6, "6.8 to 8.0", "3.2 to 9.5"], "rev-vdW-DF2": ["5.3 to 7.1", "2.6 to 7.3", "0.3 to 8.0"], "optB88-vdW": [4.2, "1.8 to 5.7", "-0.4 to 6.8"], "spread": [3.4, 5.0, 3.6]}}, "at_250_C": {"the inhibitor": "By r²SCAN+rVV10, on TiN(100) the inhibitor stays, and on SiO₂ it reacts too slowly to stay. On TiN(100) the layer's form lasts only if the H that it loses is carried off.", "without the inhibitor": "By r²SCAN+rVV10, on TiN(100) the precursor is taken up by reacting (Ru(tmm)(CO)₃ → Ru(tmm)(CO)₂* + CO*), at about 10^3 s⁻¹, or at about 10^4 s⁻¹ if the product of another path (Ru(tmm)(CO)₃ → RuC₇H₆O₃*, with new covalent bonds), which can fall back, is used up at once. On SiO₂ the precursor is taken up by reacting (O–H* + Ru(tmm)(CO)₃ → O–Ru(CO)₃(tmm·H)*), at about 10^-4 s⁻¹. Its calculated uptake is at least tenfold faster on TiN(100) by all 3 methods."}}, "run_times": {"about": "Measured hours of all the calculations that this pair draws on, most of which other records share. A card is a GPU.", "programs": ["dft", "dft", "PET-MAD-S 1.6.0", "dft-python", "simple-dftd3 1.7"], "r²SCAN+rVV10": {"core_hours": 4045.18}, "rev-vdW-DF2": {"core_hours": 331.82}, "optB88-vdW": {"core_hours": 329.23}, "HSE06-D3(BJ)": {"core_hours": 1.3, "card_hours": 0.12}, "ωB97M-V": {"core_hours": 4.77, "card_hours": 0.32}, "searches, and other runs": {"core_hours": 1453.35, "card_hours": 0.28}}}